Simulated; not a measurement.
{"formula": "SrHfO3", "space_group": "R-3", "property": "refractive index and optical absorption", "method": {"name": "r²SCAN by independent particles, moved to HSE06's gap, without excitons, local fields, phonons or spin–orbit coupling", "program": "dft", "known_error": "In our tests on 54 crystals with direct gaps over 1.2 eV, it missed the refractive index measured below the gap by 3% on average, while Abbe numbers were about a quarter too high, and absorption near the edge was often only half the measured."}, "notes": ["The onsets share the error of HSE06's gap. In our tests on 19 crystals other than halides to which it gave over 6 eV, HSE06 missed the measured gap, mostly an edge of absorption, by 0.65 eV on average, and was usually too narrow.", "The remaining notes are on the crystal's structure and ground state.", "The gap in r²SCAN is typically 20 to 30% too narrow, by our tests."], "caution": "The crystal's structure or ground state is in some doubt; see the notes after the results.", "structure": {"cell": {"a": 5.648, "c": 16.065}, "sites": [["Sr", "6c", 0, 0, 0.134], ["Hf", "6c", 0, 0, 0.3456], ["O", "18f", 0.0153, 0.4059, 0.9264]], "relaxed_in": "r²SCAN", "starting_structure": "a calculated one from the Open Quantum Materials Database"}, "values": {"refractive_index_at_long_wavelengths": 1.88, "electronic_permittivity": 3.55, "refractive_index_at_589_nm": 1.91, "refractive_index_at_589_nm_by_polarisation": {"across c": 1.92, "along c": 1.88}, "birefringence_at_long_wavelengths": 0.037, "birefringence_at_589_nm": 0.039, "abbe_number": 48, "onset_of_direct_absorption_at_1_per_μm_eV": 6.48, "onset_above_band_gap_eV": 0.29, "onset_of_direct_absorption_at_10_per_μm_eV": 6.94, "direct_absorption_at_589_nm_per_μm": 0, "efficiency_of_an_ideal_solar_cell_0.5_μm_thick_by_direct_absorption_percent": 0.0}, "ground_state": {"method": "r²SCAN", "program": "dft", "energy_above_hull_meV_per_atom": 86, "magnetic_order": "none"}, "notes_on_the_results": {"notes": ["Every transition is moved up by 0.98 eV, which makes the least direct gap 6.25 eV, as in HSE06. The band gap in HSE06 is 6.19 eV, and without phonons nothing is absorbed between the two.", "The transition across r²SCAN's least direct gap, at Γ, is weak: its Kane energy 2|p|²/m is 0.76 eV, as a mean over polarisations (0.00 across c and 2.3 along c). The first transition at that point whose mean Kane energy is 1 eV or more lies 0.23 eV higher.", "Some polarisation reaches 1 per μm at 6.33 eV, and at 6.49 eV all of them do, a spread of 0.15 eV. By axis, it is first reached at 6.49 eV across c and 6.33 eV along c.", "Up to 13 eV, the mean ε₂, smoothed by 0.1 eV, has peaks of 5.4 at 8.2 eV and 4.8 at 10.4 eV.", "The remaining notes are on the crystal's structure and ground state.", "The crystal lies 86 meV per atom above another structure of this formula, one from the Materials Project in space group Pnma."]}, "run_times": {"this_property": ["HSE06 single point with band energies (10 atoms, 50 k-points, bands at 3 k-points): 16 s on 16 vCPUs (AMD EPYC).", "r²SCAN single point with independent-particle optics (10 atoms, 5×5×5 k-mesh, 106 bands, k·p interpolation between the k-points): 27 s on 4 vCPUs (AMD EPYC).", "r²SCAN single point with independent-particle optics (10 atoms, 5×5×5 k-mesh, 1 k-point for the optics, 40 empty bands): 8 s on 4 vCPUs (AMD EPYC).", "Together these used 6.6 vCPU-minutes."]}}